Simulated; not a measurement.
{"formula": "Au8In2Ge", "space_group": "Immm", "property": "Bader charges", "method": {"name": "r²SCAN, with Bader's analysis of the density", "program": "our DFT code", "known_error": "In our tests on over 100 crystals, our DFT code's and VASP's mean charges of an element differed by 0.01 e in the median, and by about 0.3 e at most, in perchlorates, where our DFT code's match a calculation with all the electrons."}, "notes": ["Sites are numbered by element in the order of the structure's list, and are given only where an element's atoms differ by 0.05 e or more.", "A Bader charge is not an oxidation state: in a salt it's usually smaller, and in an alloy it also counts how the atoms share the space.", "Our own script averages the atoms' charges, and gives any maximum of the density on a bond between two like atoms of a non-metal or metalloid to those atoms.", "Electrons between the atoms, as in an electride, count as an atom's unless the density has a maximum there.", "The values leave out spin–orbit coupling."], "values": {"mean_charges_e": {"Au": -0.28, "In": 0.91, "Ge": 0.43}, "charges_of_unlike_sites_e": {"Au1": -0.32, "Au2": -0.27, "Au3": -0.27}, "mean_basin_volumes_Å3": {"Au": 19.9, "In": 17.4, "Ge": 15.5}}, "structure": {"cell": {"a": 4.034, "b": 8.769, "c": 11.864}, "sites": [["Au", "4g", 0, 0.2471, 0], ["Au", "4i", 0, 0, 0.1674], ["Au", "8l", 0, 0.2363, 0.3348], ["In", "4j", 0.5, 0, 0.3534], ["Ge", "2b", 0, 0.5, 0.5]], "relaxed_in": "r²SCAN", "starting_structure": "a calculated one from the Alexandria database"}, "ground_state": {"method": "r²SCAN", "program": "our DFT code", "energy_above_hull_meV_per_atom": 59, "magnetic_order": "none"}, "run_times": {"this_property": ["Our DFT code, r²SCAN single point with Bader charges (11 atoms, 384 k-points): 52 s on 4 vCPUs (Intel Xeon)."]}}